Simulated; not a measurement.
{"formula": "NaLiB2N2H10", "space_group": "P-1", "property": "band gap", "method": {"name": "HSE06, without phonons or spin–orbit coupling, but for the values that name the coupling", "program": "dft"}, "notes": ["HSE06's band edges were sought on its k-mesh, at points where the ground state's bands lie at or near their edges, and where its own levels pointed to a narrower gap. So a place that symmetry doesn't fix is usually taken from those bands, and is only rough.", "Coordinates of k are in the reciprocal axes of the conventional cell."], "caution": "The crystal's structure or ground state is in some doubt; see the notes after the results.", "values": {"band_gap_eV": 5.56, "gap_type": "indirect", "valence_top_at": "zone-boundary point k = (0.5, 0, 0)", "conduction_bottom_at": "zone-boundary point k = (0, 0, 0.5)", "least_direct_gap_eV": 5.72, "least_direct_gap_at": "near k = (0.06, −0.16, 0.25)", "band_gap_with_spin_orbit_eV": 5.56}, "structure": {"cell": {"a": 5.056, "b": 7.147, "c": 8.777, "alpha": 102.55, "beta": 101.36, "gamma": 109.6}, "sites": [["Na", "2i", 0.1476, 0.268, 0.4813], ["Li", "2i", 0.4907, 0.061, 0.8697], ["B", "2i", -0.0366, 0.8717, 0.2478], ["B", "2i", 0.3551, 0.6894, 0.6967], ["N", "2i", 0.1078, 0.7573, 0.1429], ["N", "2i", 0.4883, 0.2214, 0.1163], ["H", "2i", 0.0452, 0.9756, 0.7941], ["H", "2i", -0.0232, 0.6825, 0.0262], ["H", "2i", 0.0974, 0.5725, 0.6704], ["H", "2i", 0.1159, 0.9365, 0.3904], ["H", "2i", 0.1325, 0.6419, 0.1868], ["H", "2i", 0.2677, 0.1704, 0.0979], ["H", "2i", 0.2911, 0.2366, 0.7577], ["H", "2i", 0.3625, 0.8316, 0.6373], ["H", "2i", 0.4738, 0.5898, 0.6231], ["H", "2i", 0.5394, 0.341, 0.0678]], "relaxed_in": "r²SCAN", "starting_structure": "a calculated one from the Open Quantum Materials Database"}, "ground_state": {"method": "r²SCAN", "program": "dft", "energy_above_hull_meV_per_atom": 34, "band_gap_eV": 4.6, "magnetic_order": "none"}, "notes_on_the_results": {"notes": ["Spin–orbit coupling doesn't change the gap in r²SCAN on this structure, and so is taken not to change HSE06's.", "The remaining notes are on the crystal's structure and ground state.", "Learned potentials relaxed some other structures of this formula and put them higher, and DFT didn't calculate them, so one may still be lower."], "on_the_method": {"known_error": "In our tests on crystals other than halides to which it gave 4 to 6 eV, HSE06 missed 14 measured band gaps by 0.4 eV on average, nearly always too narrow, and 28 edges of absorption by as much, either way."}}, "run_times": {"this_property": ["HSE06 single point with band energies (32 atoms, 24 k-points, bands at 5 k-points): 15 s on 16 vCPUs (AMD EPYC).", "r²SCAN+SOC single point with band energies (32 atoms, 48 k-points, with a search for the band edges over many further k-points): 11 s on 16 vCPUs (AMD EPYC).", "Together these used 6.9 vCPU-minutes.", "Of these, the runs added for a study of the band edges with spin–orbit coupling (methods run: r²SCAN+SOC) used 2.9 vCPU-minutes.", "A calculation may also rest on runs that weren't added for it."]}}